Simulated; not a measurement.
{"formula": "CaPd2Au3", "space_group": "P6/mmm", "property": "electric field gradients and quadrupole couplings", "method": {"name": "r²SCAN", "program": "our DFT code", "known_error": "These runs use's own PAW data, which differ from the ground state's."}, "notes": ["The gradients are for atoms at rest. Vzz is the tensor's principal value of largest size. A coupling is the size of eQVzz/h, for the isotope's tabulated quadrupole moment Q (Stone, IAEA, INDC(NDS)-0833, 2021).", "Spin–orbit coupling is left out, which can move the gradients at and beside Au. In our tests it moved some heavy elements' by next to nothing, and Bi's in Bi₂Se₃ by over half."], "caution": "Some of these results are doubtful; see the notes after them.", "structure": {"cell": {"a": 5.454, "c": 4.551}, "sites": [["Ca", "1a", 0, 0, 0], ["Pd", "2c", "1/3", "2/3", 0], ["Au", "3g", 0.5, 0, 0.5]], "relaxed_in": "r²SCAN", "starting_structure": "a calculated one, made by putting other elements into a structure from the Materials Project or the Crystallography Open Database and relaxing it with the learned potential PET-OMat"}, "values": {"sites": {"Ca": {"Vzz_1e21_V_per_m2": 3.03, "asymmetry": 0.0, "isotope": "43Ca", "quadrupole_coupling_size_MHz": 2.99, "highest_NQR_line_MHz": 0.64}, "Pd": {"Vzz_1e21_V_per_m2": -5.05, "asymmetry": 0.0, "isotope": "105Pd", "quadrupole_coupling_size_MHz": 80.6, "highest_NQR_line_MHz": 24.2}, "Au": {"Vzz_1e21_V_per_m2": 22.8, "asymmetry": 0.99, "isotope": "197Au", "quadrupole_coupling_size_MHz": 302, "highest_NQR_line_MHz": 174}}}, "ground_state": {"method": "r²SCAN", "program": "our DFT code", "energy_above_hull_meV_per_atom": 5, "magnetic_order": "none"}, "notes_on_the_results": {"notes": ["By Löwdin's projections in our DFT code, Au's d orbitals hold 9.71 electrons, and dxy + dx²−y² − (dxz + dyz)/2 − dz² is −0.04, with z along the axis of Vzz. These counts move charge from anions to cations, so they compare only between sites with like neighbours, and to about 0.03 electron. A positive imbalance makes Vzz more positive, but uneven p orbitals, which aren't counted, often outweigh it.", "The gradient at Pd is what is left of large parts that cancel. In our repeats of gradients over 0.3 × 10²¹ V/m² that passed our other checks, our DFT code's and VASP's sizes differed by over a quarter at 3 of 36 sites of Pd.", "The gradient at Au is less sure than the known error says. Those of linear gold(I) were 11 to 38% too small, and those of square-planar gold(III) up to 1.9 mm/s off, most of all where the measured one is near zero.", "At Ca and Pd, a coarser mesh of k-points may change the gradient by up to a quarter, or by 0.04 × 10²¹ V/m² where it is small.", "Where the asymmetry is near 1, Vzz's sign and axis say little."]}, "run_times": {"this_property": ["Our DFT code, r²SCAN single point with electric field gradients (6 atoms, 4,050 k-points): 72 s on 4 vCPUs (Intel Xeon).", "Our DFT code, r²SCAN single point with electric field gradients on a coarser k-mesh as a check (6 atoms, 2,016 k-points): 28 s on 4 vCPUs (Intel Xeon).", "Our DFT code, r²SCAN single point (6 atoms, 891 k-points): 14 s on 4 vCPUs (AMD EPYC).", "Together these used 7.6 vCPU-minutes."]}}